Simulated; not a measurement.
{"formula": "TiNbCr", "space_group": "Imma", "property": "orbital make-up of the electronic states", "method": {"name": "r²SCAN, with Löwdin's projections of the states", "program": "our DFT code", "known_error": "In our tests on 61 crystals, our DFT code and VASP agreed within 0.05 eV on a centre and 1 point on a share nine times in ten, but another choice of orbitals often changes a share by 10 to 60% of itself, and typically moves a centre by 0.1 eV, or by 0.3 for an early metal's d and 0.7 for a metal's p."}, "notes": ["Our DFT code projects the states on free atoms' orbitals, made orthogonal by Löwdin's method, and our own script averages over energy, so counts and shares are approximate.", "A shell's centre is the mean energy of the middle 80% of its filled states, over all its element's atoms, and its marks are the means around their 10% and 90% points. Its count includes its share of the bonds, so a formally empty shell has one too.", "Energies are from the Fermi level, and states are counted down to −17 eV. A shell may have gaps between its marks, so its centre is a mean and needn't be a level. Weight in a distant band can pull a mark far out, and the centre too.", "Densities of states are of both spins, and are converged to about 5%, except beside narrow peaks and in dips. Those at the Fermi level are averaged over about 0.1 eV, so beside a steep edge they take in its tail.", "The rest of the states lies in shells that aren't named, such as most elements' outer s, or in no orbital, as between the atoms. Most metals' empty p shells aren't projected on, so their neighbours' counts and shares take in part of that weight.", "The remaining notes are on the crystal's structure and ground state.", "r²SCAN puts the magnetic metals Cr, Fe and Co too low in energy beside many of their compounds, so one that has been made can seem unstable, most of all where that element is among its competing phases.", "r²SCAN can give a metal moments that are too large, or that the real one lacks, and can choose the wrong order."], "structure": {"cell": {"a": 5.089, "b": 5.344, "c": 7.25}, "sites": [["Ti", "4e", 0, 0.25, 0.6214], ["Nb", "4a", 0, 0, 0], ["Cr", "4c", 0.25, 0.25, 0.25]], "relaxed_in": "r²SCAN", "starting_structure": "a guess, made by putting other elements into a structure that a learned potential had relaxed, and scaling its cell"}, "values": {"filled_shells": {"Ti 3d": {"electrons_per_atom": 2.7, "centre_eV": -1.03, "lower_mark_eV": -2.9, "upper_mark_eV": -0.2}, "Nb 4d": {"electrons_per_atom": 4.5, "centre_eV": -1.87, "lower_mark_eV": -3.5, "upper_mark_eV": -0.4}, "Cr 3d": {"electrons_per_atom": 5.1, "centre_eV": -1.8, "lower_mark_eV": -3.2, "upper_mark_eV": -0.5}}, "states_at_the_fermi_level_per_eV_per_atom": 0.98, "mean_states_per_eV_per_atom_in_ranges_from_the_fermi_level": {"−1.5 to 0 eV": 1.41, "−0.3 to 0 eV": 1.3, "0 to 0.3 eV": 0.8, "0 to 1.5 eV": 1.05}, "shares_at_the_fermi_level_percent": {"Ti 3d": 41, "Cr 3d": 26, "Nb 4d": 20, "the rest": 12}, "states_at_the_fermi_level_per_eV_per_atom_of_its_element": {"Ti 3d": 1.21, "Nb 4d": 0.59, "Cr 3d": 0.76}}, "ground_state": {"method": "r²SCAN", "program": "our DFT code", "energy_above_hull_meV_per_atom": 204, "magnetic_order": "antiferromagnetic"}, "notes_on_the_results": {"notes": ["Within 1.5 eV of the Fermi level the density of states, per eV and atom and averaged over about 0.1 eV, is highest (1.95) at +1.40 eV. Within 1.5 eV of the Fermi level it is lowest (0.60) at +0.35 eV."]}, "run_times": {"this_property": ["Our DFT code, r²SCAN single point with density of states (12 atoms, 245 k-points, 1,404-point k-mesh for the density of states, spin-polarised): 51 s on 16 vCPUs (AMD EPYC)."]}}